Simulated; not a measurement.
{"formula": "Y2NiCoO6", "space_group": "R-3", "property": "Bader charges", "method": {"name": "r²SCAN+U (U = 2.4 eV on Ni and 2.3 eV on Co), with Bader's analysis of the density", "program": "our DFT code", "known_error": "In our tests on over 100 crystals, our DFT code's and VASP's mean charges of an element differed by 0.01 e in the median, and by about 0.3 e at most, in perchlorates, where our DFT code's match a calculation with all the electrons."}, "notes": ["A Bader charge is not an oxidation state: in a salt it's usually smaller, and in an alloy it also counts how the atoms share the space.", "Our own script averages the atoms' charges, and gives any maximum of the density on a bond between two like atoms of a non-metal or metalloid to those atoms.", "The remaining notes are on the crystal's structure and ground state.", "In our tests on oxides, the gap in r²SCAN with a U missed measured ones by 0.5 eV on average, and was about as often too wide as too narrow.", "r²SCAN+U can choose the wrong magnetic order, or give one to a crystal that really has none."], "values": {"mean_charges_e": {"Y": 2.24, "Ni": 1.35, "Co": 1.66, "O": -1.25}, "mean_basin_volumes_Å3": {"Y": 12.2, "Ni": 7.8, "Co": 6.5, "O": 11.2}}, "structure": {"cell": {"a": 5.409, "c": 12.546}, "sites": [["Y", "6c", 0, 0, 0.2544], ["Ni", "3a", 0, 0, 0], ["Co", "3b", 0, 0, 0.5], ["O", "18f", 0.0165, 0.4194, 0.2505]], "relaxed_in": "r²SCAN+U (U = 2.4 eV on Ni and 2.3 eV on Co)", "starting_structure": "a calculated one from the Alexandria database"}, "ground_state": {"method": "r²SCAN+U", "program": "our DFT code", "energy_above_hull_meV_per_atom": 49, "magnetic_order": "ferromagnetic"}, "notes_on_the_results": {"notes": ["The remaining notes are on the crystal's structure and ground state.", "The crystal's relaxation began in space group P-1 with 10 atoms in the primitive cell, and ended within 0.03 Å of the higher symmetry of space group R-3.", "The crystal lies 49 meV per atom above another structure of this formula, one built by analogy with a form of Sm₂NiCoO₆, in space group P2_1/c."]}, "run_times": {"this_property": ["Our DFT code, r²SCAN+U single point with Bader charges (10 atoms, 392 k-points, spin-polarised): 39 s on 16 vCPUs (AMD EPYC)."]}}